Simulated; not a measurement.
{"formula": "BaIrAs2", "space_group": "Cmcm", "property": "orbital make-up of the electronic states", "method": {"name": "r²SCAN, with Löwdin's projections of the states", "program": "our DFT code", "known_error": "In our tests on 61 crystals, our DFT code and VASP agreed within 0.05 eV on a centre and 1 point on a share nine times in ten, but another choice of orbitals often changes a share by 10 to 60% of itself, and typically moves a centre by 0.1 eV, or by 0.3 for an early metal's d and 0.7 for a metal's p."}, "notes": ["Our DFT code projects the states on free atoms' orbitals, made orthogonal by Löwdin's method, and our own script averages over energy, so counts and shares are approximate.", "A shell's centre is the mean energy of the middle 80% of its filled states, over all its element's atoms, and its marks are the means around their 10% and 90% points. Its count includes its share of the bonds, so a formally empty shell has one too.", "Energies are from the Fermi level, and states are counted down to −12 eV, or −17 for Ba 5p, As 4s and As 4p. A shell may have gaps between its marks, so its centre is a mean and needn't be a level. Weight in a distant band can pull a mark far out, and the centre too.", "Densities of states are of both spins, and are converged to about 5%, except beside narrow peaks and in dips. Those at the Fermi level are averaged over about 0.1 eV, so beside a steep edge they take in its tail.", "The rest of the states lies in shells that aren't named, such as most elements' outer s, or in no orbital, as between the atoms. Most metals' empty p shells aren't projected on, so their neighbours' counts and shares take in part of that weight.", "The empty d shell of Ba is projected on for the shares, and not for the counts.", "The d shell of Ba is wide enough to take in part of the neighbours' states, so its weight at the Fermi level can be too high.", "These states are calculated without spin–orbit coupling, which would split Ba 5p and Ir 5d."], "values": {"filled_shells": {"Ba 5p": {"electrons_per_atom": 6.0, "centre_eV": -13.25, "lower_mark_eV": -13.8, "upper_mark_eV": -11.7}, "Ir 5d": {"electrons_per_atom": 8.1, "centre_eV": -2.97, "lower_mark_eV": -5.3, "upper_mark_eV": -1.0}, "As 4s": {"electrons_per_atom": 1.7, "centre_eV": -11.23, "lower_mark_eV": -13.3, "upper_mark_eV": -6.4}, "As 4p": {"electrons_per_atom": 3.8, "centre_eV": -3.42, "lower_mark_eV": -6.8, "upper_mark_eV": -0.8}}, "states_at_the_fermi_level_per_eV_per_atom": 0.35, "mean_states_per_eV_per_atom_in_ranges_from_the_fermi_level": {"−1.5 to 0 eV": 0.62, "−0.3 to 0 eV": 0.37, "0 to 0.3 eV": 0.4, "0 to 1.5 eV": 0.4}, "shares_at_the_fermi_level_percent": {"As 4p": 43, "Ir 5d": 32, "Ba 5d": 15, "As 4s": 3, "the rest": 7}, "states_at_the_fermi_level_per_eV_per_atom_of_its_element": {"Ba 5d": 0.21, "Ir 5d": 0.44, "As 4s": 0.023, "As 4p": 0.3}}, "structure": {"cell": {"a": 4.655, "b": 17.288, "c": 4.567}, "sites": [["Ba", "4c", 0, 0.1032, 0.25], ["Ir", "4c", 0, 0.309, 0.25], ["As", "4c", 0, 0.4506, 0.25], ["As", "4c", 0, 0.751, 0.25]], "relaxed_in": "r²SCAN", "starting_structure": "a calculated one from the Open Quantum Materials Database"}, "ground_state": {"method": "r²SCAN", "program": "our DFT code", "energy_above_hull_meV_per_atom": 46, "magnetic_order": "none"}, "notes_on_the_results": {"notes": ["Within 1.5 eV of the Fermi level the density of states, per eV and atom and averaged over about 0.1 eV, is highest (0.78) at −1.45 eV. Within 1.5 eV of the Fermi level it is lowest (0.35) at the Fermi level."]}, "run_times": {"this_property": ["Our DFT code, r²SCAN single point with density of states, 2 runs (8 atoms, 8×8×8 k-mesh, 15×15×15 k-mesh for the density of states): 40 to 44 s each on 16 vCPUs (AMD EPYC).", "Of these, the runs added for the analysis of the shells (methods run: r²SCAN) used 11 vCPU-minutes.", "Of these, the runs added for the analysis of the Fermi level (methods run: r²SCAN) used 12 vCPU-minutes.", "A calculation may also rest on runs that weren't added for it."]}}